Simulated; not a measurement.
{"formula": "Cs4Sb2O5", "space_group": "Cm", "property": "orbital make-up of the electronic states", "method": {"name": "r²SCAN+rVV10, with Löwdin's projections of the states", "program": "our DFT code", "known_error": "In our tests on 61 crystals, our DFT code and VASP agreed within 0.05 eV on a centre and 1 point on a share nine times in ten, but another choice of orbitals often changes a share by 10 to 60% of itself, and typically moves a centre by 0.1 eV, or by 0.3 for an early metal's d and 0.7 for a metal's p."}, "notes": ["Our DFT code projects the states on free atoms' orbitals, made orthogonal by Löwdin's method, and our own script averages over energy, so counts and shares are approximate.", "A shell's centre is the mean energy of the middle 80% of its filled states, over all its element's atoms, and its marks are the means around their 10% and 90% points. Its count includes its share of the bonds, so a formally empty shell has one too.", "What a shell has below the lowest energy that is counted, as in the 2s bands of N, O and F, is left out, so its count can be short.", "Energies are from the valence-band top, and states are counted down to −12 eV, or −17 for Cs 5p and Sb 5s. A shell may have gaps between its marks, so its centre is a mean and needn't be a level. Weight in a distant band can pull a mark far out, and the centre too.", "The shares of the highest filled and the lowest empty state are means over any states that are degenerate with them. Those within 0.3 eV can differ, since a flatter band nearby can outweigh that state.", "The empty d shell of Cs isn't projected on, so the other atoms' shares take in part of that weight.", "These states are calculated without spin–orbit coupling, which would split Cs 5p and Sb 5p.", "The remaining notes are on the crystal's structure and ground state.", "A real form can lie above another if it is made at high pressure or temperature. DFT can also misrank two forms, as r²SCAN puts rutile above anatase, and hcp Co above bcc.", "The gap in r²SCAN+rVV10 is typically 20 to 30% too narrow, by our tests."], "caution": "Some of these results are doubtful; see the notes after them.", "values": {"filled_shells": {"Cs 5p": {"electrons_per_atom": 5.9, "centre_eV": -7.64, "lower_mark_eV": -8.3, "upper_mark_eV": -6.9}, "Sb 5s": {"electrons_per_atom": 1.3, "centre_eV": -6.27, "lower_mark_eV": -8.6, "upper_mark_eV": -0.6}, "Sb 5p": {"electrons_per_atom": 1.8, "centre_eV": -2.83, "lower_mark_eV": -5.5, "upper_mark_eV": -0.5}, "O 2p": {"electrons_per_atom": 5.1, "centre_eV": -1.84, "lower_mark_eV": -5.0, "upper_mark_eV": -0.6}}, "shares_within_0.3_eV_of_the_valence_band_top_percent": {"O 2p": 64, "Sb 5p": 15, "Sb 5s": 11, "the rest": 9}, "shares_within_0.3_eV_of_the_conduction_band_bottom_percent": {"Sb 5p": 39, "O 2p": 15, "Sb 5s": 1, "the rest": 46}, "shares_of_the_highest_filled_state_percent": {"O 2p": 63, "Sb 5p": 16, "Sb 5s": 13, "the rest": 8}, "shares_of_the_lowest_empty_state_percent": {"Sb 5p": 35, "O 2p": 12, "Sb 5s": 1, "the rest": 53}}, "structure": {"cell": {"a": 10.508, "b": 6.895, "c": 8.115, "beta": 99.52}, "sites": [["Cs", "2a", 0, 0, 0], ["Cs", "2a", 0.0089, 0, 0.5127], ["Cs", "2a", 0.3316, 0, 0.3497], ["Cs", "2a", 0.6623, 0, 0.6506], ["Sb", "2a", 0.3585, 0, 0.8399], ["Sb", "2a", 0.6562, 0, 0.1825], ["O", "2a", 0.5419, 0, 0.9602], ["O", "4b", 0.0861, 0.2854, 0.287], ["O", "4b", 0.378, 0.2131, 0.6957]], "relaxed_in": "r²SCAN+rVV10", "starting_structure": "a calculated one from the Materials Project"}, "ground_state": {"method": "r²SCAN+rVV10", "program": "our DFT code", "energy_above_hull_meV_per_atom": 11, "magnetic_order": "none"}, "notes_on_the_results": {"notes": ["The highest energy at which Cs 5p holds most of the states is −6.99 eV, and the next band begins 0.35 eV above that.", "The rest of the states lies in shells that aren't named, such as most elements' outer s, or in no orbital, as between the atoms. At the conduction-band bottom it is so large that the named shells are a poor description. Most metals' empty p shells aren't projected on, so their neighbours' counts and shares take in part of that weight.", "The remaining notes are on the crystal's structure and ground state.", "The crystal lies 11 meV per atom above another structure of this formula, one built by analogy with a form of Rb₄Sb₂O₅, in space group Pnma."]}, "run_times": {"this_property": ["Our DFT code, r²SCAN+rVV10 single point with density of states (11 atoms, 75 k-points, 700-point k-mesh for the density of states): 40 s on 16 vCPUs (AMD EPYC)."]}}